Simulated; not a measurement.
{"series": "Ions by the loss of F from SiFₙ(OEt), in the gas", "what_changes": "the number of F ligands, n", "about": "These values are gathered from the members' own records, and the series may have further members that aren't given here. A pair of members is compared in the methods that have both. The methods disagree on it if two put it in opposite orders, each by more than any stated margin, and it's otherwise too close to tell if one is within that margin. Signs are counted likewise. A percentage is null where the mean size is within the margin. Agreement between methods doesn't show that they're right.", "quantities": [{"quantity": "the threshold at 0 K of dissociative attachment, with the electron on what is lost, in eV", "methods_and_checks": ["A threshold is the least energy that an electron has to bring for the parts at rest, with no barrier or resonance calculated, and a negative one means that the step gives out energy. Single points in PySCF, in a triple-zeta basis with diffuse functions (quadruple zeta for CCSD(T)), on ωB97X-D3(BJ) structures, with a shared spin–orbit shift and, unless the value is vertical, zero-point energy. A member may never have been made. Each ion has the lowest form that any start reached. Other isomers weren't searched for, and may lie lower. Thresholds of attachment aren't checked against measurements."], "members": [{"member": "e⁻ + SiF(OEt) → Si(OEt) + F⁻", "ωB97M-V": 3.24, "PBE0-D3(BJ)": 3.07, "r²SCAN-D4": 3.11, "B2GP-PLYP-D3(BJ)": 3.09, "CCSD(T)": 3.17}, {"member": "e⁻ + SiF2(OEt) → SiF(OEt) + F⁻", "ωB97M-V": 0.96, "PBE0-D3(BJ)": 1.29, "r²SCAN-D4": 1.48, "B2GP-PLYP-D3(BJ)": 1.15, "CCSD(T)": 1.15}, {"member": "e⁻ + SiF3(OEt) → SiF2(OEt) + F⁻", "ωB97M-V": 3.72, "PBE0-D3(BJ)": 3.54, "r²SCAN-D4": 3.58, "B2GP-PLYP-D3(BJ)": 3.62, "CCSD(T)": 3.76}], "agreement": {"margin": 0.05, "all methods": {"on_each_member's_sign": {"agree": 3, "disagree": 0}, "on_each_pair's_order": {"agree": 3, "disagree": 0}}, "PBE0-D3(BJ) against ωB97M-V": {"on_each_member's_sign": {"agree": 3, "disagree": 0}, "on_each_pair's_order": {"agree": 3, "disagree": 0}, "mean_difference": -0.00667, "mean_absolute_difference_as_percent_of_the_mean_size": 8.6, "mean_absolute_difference_in_changes_between_members_as_percent_of_their_mean_size": 18.5}, "r²SCAN-D4 against ωB97M-V": {"on_each_member's_sign": {"agree": 3, "disagree": 0}, "on_each_pair's_order": {"agree": 3, "disagree": 0}, "mean_difference": 0.0833, "mean_absolute_difference_as_percent_of_the_mean_size": 10.0, "mean_absolute_difference_in_changes_between_members_as_percent_of_their_mean_size": 23.9}, "B2GP-PLYP-D3(BJ) against ωB97M-V": {"on_each_member's_sign": {"agree": 3, "disagree": 0}, "on_each_pair's_order": {"agree": 3, "disagree": 0}, "mean_difference": -0.02, "mean_absolute_difference_as_percent_of_the_mean_size": 5.6, "mean_absolute_difference_in_changes_between_members_as_percent_of_their_mean_size": 12.3}, "CCSD(T) against ωB97M-V": {"on_each_member's_sign": {"agree": 3, "disagree": 0}, "on_each_pair's_order": {"agree": 3, "disagree": 0}, "mean_difference": 0.0533, "mean_absolute_difference_as_percent_of_the_mean_size": 3.8, "mean_absolute_difference_in_changes_between_members_as_percent_of_their_mean_size": 9.4}}}, {"quantity": "the threshold at 0 K of dissociative ionisation, in eV", "methods_and_checks": ["A threshold is the least energy that an electron has to bring for the parts at rest, with no barrier or resonance calculated, and a negative one means that the step gives out energy. Single points in PySCF, in a triple-zeta basis with diffuse functions (quadruple zeta for CCSD(T)), on ωB97X-D3(BJ) structures, with a shared spin–orbit shift and, unless the value is vertical, zero-point energy. A member may never have been made. Each ion has the lowest form that any start reached. Other isomers weren't searched for, and may lie lower. The check that follows covers only the members that are marked as within it. On 16 measured thresholds of dissociative ionisation (of halomethanes, three hydrides and three carbonyls), ωB97M-V is off by a mean of 0.25 eV (2.1%), which passes the limit of 3% that was set beforehand, as do its trends."], "members": [{"member": "e⁻ + SiF(OEt) → Si(OEt)⁺ + F + 2 e⁻", "ωB97M-V": 12.49, "PBE0-D3(BJ)": 12.51, "r²SCAN-D4": 12.64, "B2GP-PLYP-D3(BJ)": 12.48, "CCSD(T)": 12.6}, {"member": "e⁻ + SiF2(OEt) → SiF(OEt)⁺ + F + 2 e⁻", "ωB97M-V": 13.69, "PBE0-D3(BJ)": 13.69, "r²SCAN-D4": 13.79, "B2GP-PLYP-D3(BJ)": 13.74, "CCSD(T)": 13.88}, {"member": "e⁻ + SiF3(OEt) → SiF2(OEt)⁺ + F + 2 e⁻", "ωB97M-V": 14.64, "PBE0-D3(BJ)": 14.57, "r²SCAN-D4": 14.67, "B2GP-PLYP-D3(BJ)": 14.63, "CCSD(T)": 14.78}], "agreement": {"margin": 0.05, "all methods": {"on_each_member's_sign": {"agree": 3, "disagree": 0}, "on_each_pair's_order": {"agree": 3, "disagree": 0}}, "PBE0-D3(BJ) against ωB97M-V": {"on_each_member's_sign": {"agree": 3, "disagree": 0}, "on_each_pair's_order": {"agree": 3, "disagree": 0}, "mean_difference": -0.0167, "mean_absolute_difference_as_percent_of_the_mean_size": 0.2, "mean_absolute_difference_in_changes_between_members_as_percent_of_their_mean_size": 4.2}, "r²SCAN-D4 against ωB97M-V": {"on_each_member's_sign": {"agree": 3, "disagree": 0}, "on_each_pair's_order": {"agree": 3, "disagree": 0}, "mean_difference": 0.0933, "mean_absolute_difference_as_percent_of_the_mean_size": 0.7, "mean_absolute_difference_in_changes_between_members_as_percent_of_their_mean_size": 5.6}, "B2GP-PLYP-D3(BJ) against ωB97M-V": {"on_each_member's_sign": {"agree": 3, "disagree": 0}, "on_each_pair's_order": {"agree": 3, "disagree": 0}, "mean_difference": 0.01, "mean_absolute_difference_as_percent_of_the_mean_size": 0.2, "mean_absolute_difference_in_changes_between_members_as_percent_of_their_mean_size": 2.8}, "CCSD(T) against ωB97M-V": {"on_each_member's_sign": {"agree": 3, "disagree": 0}, "on_each_pair's_order": {"agree": 3, "disagree": 0}, "mean_difference": 0.147, "mean_absolute_difference_as_percent_of_the_mean_size": 1.1, "mean_absolute_difference_in_changes_between_members_as_percent_of_their_mean_size": 3.7}}}, {"quantity": "the threshold at 0 K of dissociative attachment, with the electron on what remains, in eV", "methods_and_checks": ["A threshold is the least energy that an electron has to bring for the parts at rest, with no barrier or resonance calculated, and a negative one means that the step gives out energy. Single points in PySCF, in a triple-zeta basis with diffuse functions (quadruple zeta for CCSD(T)), on ωB97X-D3(BJ) structures, with a shared spin–orbit shift and, unless the value is vertical, zero-point energy. A member may never have been made. Each ion has the lowest form that any start reached. Other isomers weren't searched for, and may lie lower. Thresholds of attachment aren't checked against measurements."], "members": [{"member": "e⁻ + SiF(OEt) → Si(OEt)⁻ + F", "ωB97M-V": 6.23, "PBE0-D3(BJ)": 5.74, "r²SCAN-D4": 5.78, "B2GP-PLYP-D3(BJ)": 6.08, "CCSD(T)": 6.07}, {"member": "e⁻ + SiF2(OEt) → SiF(OEt)⁻ + F", "ωB97M-V": 4.41, "PBE0-D3(BJ)": 4.38, "r²SCAN-D4": 4.58, "B2GP-PLYP-D3(BJ)": 4.57, "CCSD(T)": 4.54}, {"member": "e⁻ + SiF3(OEt) → SiF2(OEt)⁻ + F", "ωB97M-V": 4.88, "PBE0-D3(BJ)": 4.85, "r²SCAN-D4": 5.06, "B2GP-PLYP-D3(BJ)": 5.04, "CCSD(T)": 5.06}], "agreement": {"margin": 0.05, "all methods": {"on_each_member's_sign": {"agree": 3, "disagree": 0}, "on_each_pair's_order": {"agree": 3, "disagree": 0}}, "PBE0-D3(BJ) against ωB97M-V": {"on_each_member's_sign": {"agree": 3, "disagree": 0}, "on_each_pair's_order": {"agree": 3, "disagree": 0}, "mean_difference": -0.183, "mean_absolute_difference_as_percent_of_the_mean_size": 3.5, "mean_absolute_difference_in_changes_between_members_as_percent_of_their_mean_size": 25.3}, "r²SCAN-D4 against ωB97M-V": {"on_each_member's_sign": {"agree": 3, "disagree": 0}, "on_each_pair's_order": {"agree": 3, "disagree": 0}, "mean_difference": -0.0333, "mean_absolute_difference_as_percent_of_the_mean_size": 5.2, "mean_absolute_difference_in_changes_between_members_as_percent_of_their_mean_size": 34.6}, "B2GP-PLYP-D3(BJ) against ωB97M-V": {"on_each_member's_sign": {"agree": 3, "disagree": 0}, "on_each_pair's_order": {"agree": 3, "disagree": 0}, "mean_difference": 0.0567, "mean_absolute_difference_as_percent_of_the_mean_size": 3.0, "mean_absolute_difference_in_changes_between_members_as_percent_of_their_mean_size": 17.0}, "CCSD(T) against ωB97M-V": {"on_each_member's_sign": {"agree": 3, "disagree": 0}, "on_each_pair's_order": {"agree": 3, "disagree": 0}, "mean_difference": 0.05, "mean_absolute_difference_as_percent_of_the_mean_size": 3.0, "mean_absolute_difference_in_changes_between_members_as_percent_of_their_mean_size": 18.7}}}]}